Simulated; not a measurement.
{"formula": "GaAl3O6", "space_group": "R-3", "property": "point defect", "of": {"defect": "Si on Al's site", "site": ["Al", "6c", 0, 0, 0.3246]}, "method": {"name": "HSE06 supercell at one k-point, with the atoms held where r²SCAN left them after a search in PBEsol, and corrected for its size", "program": "VASP 6.6.1, with our DFT code for the band gap and the permittivities, and pydefect 0.10.1 for the correction", "known_error": "Twenty donors' levels were 0.13 eV from measured ones on average, but the eight deeper than 0.1 eV were 0.3 off and the worst 1.2."}, "notes": ["Only the nearest neighbours are listed, so longer bonds may be left out.", "The remaining notes are on the crystal's structure and ground state.", "The gap in r²SCAN is typically 20 to 30% too narrow, by our tests."], "caution": "Some of these results are doubtful; see the notes after them.", "values": {"host_band_gap_eV": 6.88, "stable_charges": null, "transition_levels": [{"charges": "+1/-1", "above_valence_band_eV": null, "below_conduction_band_eV": null}]}, "structure": {"cell": {"a": 4.816, "c": 26.233}, "sites": [["Ga", "6c", 0, 0, 0.0722], ["Al", "6c", 0, 0, 0.1751], ["Al", "6c", 0, 0, 0.3246], ["Al", "6c", 0, 0, 0.4272], ["O", "18f", 0.0011, 0.3114, 0.1259], ["O", "18f", 0.0115, 0.7051, 0.3746]], "relaxed_in": "r²SCAN", "starting_structure": "an ordered model of a disordered alloy, made by putting other elements into a structure from the Materials Project or the Crystallography Open Database and relaxing it with the learned potential PET-OMat"}, "ground_state": {"method": "r²SCAN", "program": "our DFT code", "energy_above_hull_meV_per_atom": 13, "magnetic_order": "none"}, "notes_on_the_results": {"notes": ["Charges from +1 to −1 were calculated, in a supercell of 80 atoms whose images lie 9.6 Å apart. There, at one mean-value k-point, away from Γ, VASP relaxed eleven defect structures with PBEsol, and then, with r²SCAN, the best at each charge that the defect held. A relaxation stops, often at its first step in the second functional, once it is predicted to gain under 4 meV more in the first or 8 meV in the second, and that gain is counted. One that runs out of steps may have up to 50 meV left. The size correction (after Kumagai and Oba) uses a static permittivity of 10.0 to 12.8 by axis. Of three sites it is on the one that is lowest at a charge of +1, by 0.05 and 0.18 eV in PBEsol. Its other charges were started only there, and on another site its levels may differ.", "VASP then ran HSE06 on three of the defect's structures and on the perfect cell, with the atoms held. Those are the states that were stable in r²SCAN or might become so, and the hybrid hasn't tested any other charge. The valence-band top is the perfect cell's highest level, moved by r²SCAN's step from its k-point to the true top, and the gap of 6.9 eV is HSE06's by our DFT code.", "As the Fermi level rises through the gap, the defect's charge seems to go from +1 to −1. (+1/−1) isn't settled: at a charge of 0, the study in r²SCAN, with self-interaction taken out, traps its electron, and the hybrid binds it less than that study does, and by under 0.6 eV if at all, on a structure from that study. Whatever that state's energy, the charges +1 and −1 cross 6.34 eV above the valence-band top and 0.54 eV below the conduction-band bottom, so the donor level is at least that deep. The charge of −1 may not be stable at all, since the state at a charge of 0 may lie lower.", "Counting from the valence-band top, the study from r²SCAN's energies, in the same gap, has (+1/0) at 6.17 eV; (0/−1) unsettled at 6.67 eV. That study's energy at a charge of 0 isn't plain r²SCAN's, whose self-interaction tends to spread a carrier. The trapped electron's energy is taken from its orbital, as calculated in the same structure without that carrier. Not all of that study's levels are settled.", "At a charge of +1, it has 6 O at 1.77 to 1.86 Å, where Al had 6 O at 1.86 to 1.95 Å. At a charge of −1, it has 6 O at 1.70 to 1.86 Å, where Al had 6 O at 1.86 to 1.95 Å.", "With self-interaction taken out, the study in r²SCAN traps an electron 0.71 eV from the conduction-band bottom, at a charge of 0. Methods can differ by half an eV or more on such a carrier, even on one structure.", "These further numbers aren't settled. A state at a charge of 0 isn't counted, since a carrier is bound less than in r²SCAN with its self-interaction taken out. If it is counted, then by HSE06's own states, at +1, 0 and −1, (+1/0) lies 0.10 eV inside the conduction band.", "HSE06 often makes so wide a gap too narrow, by a few tenths of an eV or, in the widest, by over 2 eV, so levels may lie further from one edge or both than is given, and one just inside the true gap may be missed."]}, "run_times": {"this_property": ["Our DFT code, r²SCAN single point (20 atoms, 50 k-points): 4 s on 4 vCPUs (AMD EPYC 9R45).", "Our DFT code, HSE06 single point with band energies (20 atoms, 32 k-points, bands at 1 k-point): 32 s on 16 vCPUs (AMD EPYC).", "Our DFT code, r²SCAN single point with band energies (20 atoms, 108 k-points, bands at 4 k-points): 10 s on 4 vCPUs (AMD EPYC).", "Our DFT code, r²SCAN DFPT Γ-point phonons, permittivity and Born charges with their ground state (20 atoms, 50 k-points, 50-point k-mesh for the density and further k-points of its own for the field's response): 23 s on 16 vCPUs (AMD EPYC).", "pydefect, finite-size charge corrections, 17 runs: 2 to 3 s each on 4 vCPUs, summing to 35 s.", "Its runs, timed or not, include those on the perfect crystal, and the semilocal search for the defect's structures."]}}